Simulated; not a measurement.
{"material": "amorphous SiO₂/largely crystalline HfO₂ with an oxide layer of 75% Dy and 25% Sm", "family": "dipole layers between amorphous silica and largely crystalline hafnia", "design": {"dopant": "Dy", "codopant": "Sm", "share": 25}, "added_cations_1e14_per_cm2": {"Dy": 5.44, "Sm": 1.81}, "method": "Learned potentials made this structure. NEP89 quenched the two films, and PET-MAD relaxed them, and then, with every mass set to 25 u, melted the middle of the stack at 5000 K, held it at 3200 K for 4.5 ps, cooled it to 1400 K in 9 ps and then to 100 K, and relaxed it. r²SCAN in our DFT code at 500 eV (PAW, Γ point, dipole correction) then relaxed it for up to 12 steps, towards 0.12 eV/Å. Atoms tagged 0 stayed where the potentials put them, and those tagged 2 moved as one body. The undoped stacks' and crystalline oxides' values were calculated beforehand in our DFT code, with the same PAW files. A threshold shift is the vacuum step of a blank, which is the same stack with a layer of HfO₂, less this stack's. The learned potential is poor for open 4f shells, so it melted Y in place of Dy, and only the DFT relaxation tells the two apart. There Dy is trivalent, with its 4f electrons held in the core, so their levels are left out of the gap. The learned potential is poor for open 4f shells, so it melted Y in place of Sm, and only the DFT relaxation tells the two apart. There Sm is trivalent, with its 4f electrons held in the core, so their levels are left out of the gap.", "check_against_measurements": "This method missed its check: for six elements, differences between mean shifts were 0.32 V off, where 0.25 was allowed and predicting no change gives 0.44. That supports a large change's direction, and not its size. The other quantities are unchecked. Measured with Dy alone, in other stacks: about −0.25 V from a 1 nm cap, of which an unknown share reached the interface (Van Elshocht et al., Journal of Vacuum Science and Technology B 27, 209, 2009). No measured shift was compared for Sm.", "limits": "There is no silicon channel, gate metal or fixed charge, and the layer was put at the interface by hand. The potentials have no explicit long-range electrostatics. PET-MAD's energies favour large dipoles more than r²SCAN's do, so it probably exaggerates differences between layers. The slab's free faces can set its gap. The melt's height is fixed by an assumed volume for each oxide, which the added thickness mostly repeats.", "note": "This is one small glass. Its step scatters from glass to glass by 0.6 to 1.2 V, depending on the layer, so only the mean of many is a prediction. A state's shares are as our DFT code divides it among the atoms, and another division would give other shares.", "caution": "Some of these results are doubtful; see the notes after them.", "zero_of_the_shifts": "The blank only adds HfO₂ to HfO₂, which should shift nothing, yet its vacuum step lies 0.26 ± 0.05 V from that of the stack with no layer, for an unknown cause. So the zero of these shifts is unsure by about that much, and those from the blank were mostly more negative than the measured ones.", "threshold_shift_of_all_cells_V": {"mean": -0.396, "standard_error": 0.062, "cells": 128, "mean_from_the_stack_with_no_layer": -0.131}, "r2SCAN": {"vacuum_step_hafnia_less_silica_eV": -1.08, "slab_gap_eV": 4.297, "highest_filled_state_shares": {"O": 0.95, "Si": 0.0, "Hf": 0.01, "Dy": 0.02, "Sm": 0.01}, "lowest_empty_state_shares": {"O": 0.4, "Si": 0.0, "Hf": 0.6, "Dy": 0.0, "Sm": 0.0}, "threshold_shift_V": 0.025, "largest_force_left_eV_per_angstrom": 0.096, "dopants": {"Dy": {"effective_coordination_number": 4.72, "oxygen_bond_angstrom": 2.246, "share_of_its_oxygens_on_Si": 0.46, "share_of_its_oxygens_on_Hf": 0.5}, "Sm": {"effective_coordination_number": 5.24, "oxygen_bond_angstrom": 2.301, "share_of_its_oxygens_on_Si": 0.5, "share_of_its_oxygens_on_Hf": 0.5}}, "Si_O_Si_bridges": 41, "oxygens_on_one_Si": 14, "O_O_bonds": 0}, "structure_from_the_learned_potentials": {"cell_angstrom": [10.5, 10.5, 29.0], "elements": "O Si O O O Si Si Si Si O O Si O O Si O O Si O O O Si O O O O O Si Si Si O O O O O Si O Si O Si O O O Si Si O O O Si Si O O Si O Si O O O O O O Si O O Si O O O O O O Si Hf O O Hf O Hf O Hf O O Hf O Hf O O O O O Hf Hf Hf O O Hf O O O Hf O Hf O Hf O O O O Hf Hf Hf Hf O Hf O O O Hf O O O O O Hf O Hf O O O O Hf O O O O Hf O O O O O Hf O O O Dy Dy Dy O O O Dy Dy O O O O O Sm O O Dy Sm O", "tags": "00010110100001111010110111100011010001011100000110011110100001100101011122221121112222111111222122112222111122111222211221212211111221112122221111111111111111111111", "positions_angstrom": [[9.705, 2.914, 5.158], [5.353, 4.503, 6.569], [2.316, 9.972, 5.683], [7.548, 3.525, 10.856], [0.91, 6.389, 7.499], [4.643, 7.166, 13.911], [10.32, 6.805, 13.744], [0.956, 6.766, 5.9], [0.165, 6.044, 11.078], [6.154, 0.969, 7.765], [7.594, 1.298, 5.596], [10.492, 2.656, 8.309], [0.578, 3.699, 7.213], [6.309, 8.823, 9.42], [4.049, 3.956, 9.247], [1.226, 6.807, 10.016], [2.047, 9.915, 10.155], [9.18, 1.547, 5.935], [5.045, 0.273, 10.295], [6.654, 5.392, 6.19], [0.844, 3.372, 14.044], [8.988, 9.838, 10.927], [1.204, 1.643, 8.687], [9.035, 2.241, 14.527], [3.513, 8.245, 13.444], [1.213, 5.991, 14.168], [5.737, 7.943, 14.863], [7.882, 5.614, 7.195], [3.874, 9.891, 6.22], [2.011, 6.292, 8.685], [0.938, 4.827, 11.807], [6.571, 6.46, 10.234], [5.508, 2.968, 6.052], [3.917, 7.128, 10.605], [10.183, 0.298, 5.585], [0.75, 9.684, 6.148], [4.953, 0.424, 5.517], [7.425, 7.606, 9.396], [9.308, 1.839, 7.534], [5.142, 6.195, 11.026], [10.033, 0.046, 9.933], [4.73, 4.558, 10.697], [0.666, 5.363, 5.076], [6.073, 1.426, 6.199], [3.725, 6.947, 6.382], [9.153, 5.271, 6.351], [5.13, 4.514, 8.19], [2.593, 4.736, 9.081], [1.566, 4.604, 13.318], [10.303, 4.247, 5.892], [4.221, 5.457, 5.925], [9.842, 3.36, 9.573], [0.962, 0.067, 9.163], [7.566, 0.186, 10.803], [8.504, 4.252, 9.834], [3.804, 10.355, 7.784], [9.813, 3.979, 16.172], [2.442, 7.147, 5.446], [4.506, 8.368, 6.145], [0.769, 9.697, 7.782], [0.193, 8.203, 5.683], [6.229, 9.754, 10.794], [5.83, 9.317, 12.247], [7.91, 7.113, 7.846], [4.909, 0.551, 8.734], [8.632, 8.326, 10.256], [7.689, 4.542, 8.416], [4.248, 2.326, 9.264], [3.37, 6.848, 7.978], [0.238, 7.294, 12.175], [9.277, 5.642, 10.379], [10.416, 2.758, 15.247], [0.914, 6.42, 23.485], [0.906, 2.418, 21.917], [0.914, 4.943, 22.101], [4.412, 1.166, 23.497], [7.553, 0.733, 18.725], [4.537, 3.804, 14.537], [2.664, 5.269, 23.917], [1.038, 2.656, 19.795], [7.944, 6.5, 16.286], [9.564, 8.962, 20.275], [6.162, 3.829, 22.391], [6.164, 0.017, 23.924], [0.911, 1.162, 23.497], [7.91, 10.196, 22.103], [8.041, 8.5, 18.129], [3.188, 3.605, 16.041], [2.62, 6.981, 18.862], [6.878, 5.947, 18.872], [5.871, 6.685, 16.54], [4.182, 1.837, 19.817], [7.913, 6.418, 23.488], [4.409, 7.666, 21.91], [0.912, 10.198, 22.096], [5.964, 4.167, 18.204], [2.661, 2.459, 23.871], [7.908, 2.419, 21.911], [1.063, 4.029, 18.302], [9.354, 10.132, 18.534], [6.165, 7.709, 23.865], [7.912, 1.167, 23.495], [4.413, 10.194, 22.108], [2.662, 3.827, 22.395], [8.007, 3.593, 18.189], [6.171, 8.517, 20.305], [2.346, 1.381, 18.954], [9.681, 3.726, 20.203], [6.162, 9.081, 22.393], [9.662, 9.083, 22.381], [9.501, 7.809, 16.638], [9.744, 4.822, 18.12], [0.378, 8.785, 18.071], [4.413, 6.414, 23.492], [2.656, 7.712, 23.862], [9.655, 2.463, 23.873], [7.908, 7.669, 21.902], [0.959, 7.754, 19.66], [6.145, 3.183, 20.138], [9.664, 5.274, 23.915], [4.412, 4.942, 22.102], [5.305, 6.367, 12.642], [9.663, 7.714, 23.852], [4.286, 8.408, 19.523], [4.409, 2.415, 21.912], [2.661, 9.08, 22.387], [9.397, 9.856, 12.461], [4.26, 6.042, 15.096], [2.822, 3.439, 20.35], [4.627, 10.427, 19.245], [7.85, 7.401, 19.787], [9.664, 0.019, 23.913], [6.163, 5.267, 23.916], [9.722, 6.428, 19.462], [4.648, 1.934, 13.604], [8.104, 2.356, 19.769], [2.658, 0.017, 23.916], [4.579, 5.548, 17.778], [7.912, 4.946, 22.1], [0.915, 7.668, 21.899], [6.159, 2.46, 23.866], [9.661, 3.831, 22.396], [4.157, 0.161, 16.126], [6.821, 0.068, 15.226], [9.29, 9.92, 16.509], [2.413, 8.308, 11.49], [8.836, 0.031, 14.485], [5.819, 2.77, 11.744], [6.174, 4.422, 16.138], [5.167, 8.228, 17.669], [2.507, 9.029, 20.318], [5.981, 10.321, 17.32], [2.479, 5.48, 17.111], [0.725, 1.614, 16.011], [10.04, 8.077, 14.7], [3.147, 4.386, 13.216], [6.293, 3.939, 13.47], [4.784, 2.458, 18.045], [5.006, 10.25, 14.144], [0.28, 6.299, 17.065], [9.121, 5.783, 13.589], [2.762, 1.612, 16.783], [7.993, 4.413, 14.777], [9.977, 1.317, 19.446]]}, "structure_after_r2SCAN": {"cell_angstrom": [10.5, 10.5, 29.0], "elements": "O Si O O O Si Si Si Si O O Si O O Si O O Si O O O Si O O O O O Si Si Si O O O O O Si O Si O Si O O O Si Si O O O Si Si O O Si O Si O O O O O O Si O O Si O O O O O O Si Hf O O Hf O Hf O Hf O O Hf O Hf O O O O O Hf Hf Hf O O Hf O O O Hf O Hf O Hf O O O O Hf Hf Hf Hf O Hf O O O Hf O O O O O Hf O Hf O O O O Hf O O O O Hf O O O O O Hf O O O Dy Dy Dy O O O Dy Dy O O O O O Sm O O Dy Sm O", "tags": "00010110100001111010110111100011010001011100000110011110100001100101011122221121112222111111222122112222111122111222211221212211111221112122221111111111111111111111", "positions_angstrom": [[9.705, 2.914, 5.158], [5.353, 4.503, 6.569], [2.316, 9.972, 5.683], [7.506, 3.433, 10.805], [0.91, 6.389, 7.499], [4.542, 6.785, 13.901], [10.388, 6.388, 13.659], [0.956, 6.766, 5.9], [0.166, 5.897, 11.01], [6.154, 0.969, 7.765], [7.594, 1.298, 5.596], [10.492, 2.656, 8.309], [0.578, 3.699, 7.213], [6.332, 8.837, 9.269], [4.015, 3.935, 9.2], [1.175, 6.763, 9.985], [2.023, 9.873, 10.161], [9.18, 1.547, 5.935], [5.134, 0.285, 10.288], [6.654, 5.392, 6.19], [0.711, 2.922, 13.631], [9.014, 9.713, 10.934], [1.204, 1.643, 8.687], [8.853, 1.822, 14.084], [3.439, 7.892, 13.433], [1.223, 5.479, 14.084], [5.66, 7.466, 14.888], [7.882, 5.614, 7.195], [3.874, 9.891, 6.22], [2.011, 6.292, 8.685], [0.948, 4.611, 11.585], [6.49, 6.455, 10.174], [5.508, 2.968, 6.052], [3.81, 6.98, 10.573], [10.183, 0.298, 5.585], [0.75, 9.684, 6.148], [4.953, 0.424, 5.517], [7.391, 7.573, 9.357], [9.308, 1.839, 7.534], [5.088, 6.104, 10.981], [9.994, 0.002, 9.922], [4.701, 4.477, 10.628], [0.666, 5.363, 5.076], [6.073, 1.426, 6.199], [3.725, 6.947, 6.382], [9.153, 5.271, 6.351], [5.13, 4.514, 8.19], [2.569, 4.705, 9.018], [1.525, 4.186, 13.064], [10.303, 4.247, 5.892], [4.221, 5.457, 5.925], [9.825, 3.326, 9.575], [0.947, 0.054, 9.175], [7.565, 0.036, 10.947], [8.472, 4.198, 9.827], [3.804, 10.355, 7.784], [9.749, 3.357, 15.852], [2.442, 7.147, 5.446], [4.506, 8.368, 6.145], [0.769, 9.697, 7.782], [0.193, 8.203, 5.683], [6.234, 9.625, 10.712], [5.71, 8.907, 11.989], [7.91, 7.113, 7.846], [4.909, 0.551, 8.734], [8.598, 8.248, 10.234], [7.689, 4.542, 8.416], [4.254, 2.286, 9.237], [3.37, 6.848, 7.978], [0.347, 7.049, 12.188], [9.235, 5.594, 10.351], [10.274, 2.242, 14.775], [0.668, 5.547, 23.225], [0.66, 1.545, 21.657], [0.668, 4.07, 21.841], [4.166, 0.293, 23.237], [7.284, -0.021, 18.564], [4.43, 3.303, 14.335], [2.418, 4.397, 23.657], [0.8, 1.907, 19.514], [7.829, 5.817, 16.008], [9.269, 8.112, 20.042], [5.916, 2.957, 22.131], [5.918, -0.855, 23.663], [0.665, 0.29, 23.236], [7.664, 9.324, 21.842], [7.756, 7.766, 17.87], [2.954, 2.979, 15.733], [2.401, 6.206, 18.6], [6.667, 5.257, 18.435], [5.746, 6.016, 16.453], [3.935, 1.081, 19.514], [7.667, 5.546, 23.227], [4.163, 6.794, 21.649], [0.666, 9.325, 21.835], [5.722, 3.4, 17.891], [2.415, 1.587, 23.611], [7.662, 1.547, 21.651], [0.854, 3.278, 18.016], [9.078, 9.387, 18.407], [5.919, 6.836, 23.605], [7.666, 0.295, 23.235], [4.167, 9.322, 21.848], [2.416, 2.955, 22.135], [7.796, 2.854, 17.896], [5.93, 7.707, 20.05], [2.093, 0.658, 18.603], [9.456, 2.955, 19.943], [5.916, 8.208, 22.133], [9.415, 8.211, 22.121], [9.328, 7.162, 16.463], [9.546, 4.078, 17.81], [0.148, 8.069, 17.915], [4.167, 5.541, 23.232], [2.41, 6.839, 23.602], [9.409, 1.591, 23.613], [7.662, 6.796, 21.642], [0.735, 6.919, 19.396], [5.91, 2.448, 19.864], [9.417, 4.402, 23.655], [4.166, 4.07, 21.842], [5.265, 6.147, 12.586], [9.417, 6.842, 23.592], [4.03, 7.657, 19.302], [4.163, 1.543, 21.652], [2.415, 8.208, 22.127], [9.529, 9.573, 12.424], [4.117, 5.556, 14.958], [2.58, 2.636, 20.096], [4.38, 9.682, 19.028], [7.619, 6.629, 19.523], [9.418, -0.853, 23.653], [5.917, 4.395, 23.655], [9.46, 5.638, 19.19], [4.634, 1.543, 13.333], [7.859, 1.639, 19.504], [2.412, -0.855, 23.656], [4.359, 4.794, 17.549], [7.666, 4.074, 21.84], [0.669, 6.796, 21.638], [5.913, 1.588, 23.606], [9.414, 2.959, 22.136], [3.974, -0.396, 15.915], [6.789, -0.378, 15.129], [9.115, 9.288, 16.424], [2.361, 8.2, 11.49], [8.878, -0.369, 14.454], [5.698, 2.539, 11.45], [5.98, 3.761, 15.866], [4.877, 7.519, 17.484], [2.232, 8.222, 20.069], [5.765, 9.577, 17.105], [2.28, 4.85, 16.767], [0.476, 0.927, 15.384], [10.078, 7.599, 14.658], [3.087, 3.915, 12.964], [6.056, 3.692, 13.182], [4.54, 1.722, 17.752], [4.987, 9.889, 13.935], [0.097, 5.636, 16.878], [9.189, 5.418, 13.328], [2.484, 0.986, 16.455], [7.872, 4.0, 14.4], [9.734, 0.579, 19.205]]}, "notes_on_the_results": {"known_limit": "Where our DFT code holds a lanthanide's 4f shell in the core, it uses pslibrary's PAW files with an added f projector. That projector was set by agreement with VASP, so a repeat in VASP isn't wholly independent. "}, "run_times": ["melt and quench of 2 cells with the learned potential PET-MAD, 64 runs (164 atoms): 2,102 to 5,793 s each on 4 vCPUs (AMD EPYC, Intel Xeon).", "r²SCAN relaxation in our DFT code, 128 runs (164 atoms): 162 to 1,256 s each on 16 vCPUs (AMD EPYC, Intel Xeon).", "HSE06 single point in our DFT code, 4 runs (164 atoms): 432 to 1,277 s each on 16 vCPUs (AMD EPYC, Intel Xeon)."]}